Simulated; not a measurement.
{"formula": "Ca5YbO6", "space_group": "C2/m", "property": "Bader charges", "method": {"name": "r²SCAN, with Bader's analysis of the density", "program": "our DFT code", "known_error": "In our tests on over 100 crystals, our DFT code's and VASP's mean charges of an element differed by 0.01 e in the median, and by about 0.3 e at most, in perchlorates, where our DFT code's match a calculation with all the electrons."}, "notes": ["A Bader charge is not an oxidation state: in a salt it's usually smaller, and in an alloy it also counts how the atoms share the space.", "Our own script averages the atoms' charges, and gives any maximum of the density on a bond between two like atoms of a non-metal or metalloid to those atoms.", "Electrons between the atoms, as in an electride, count as an atom's unless the density has a maximum there.", "The values leave out spin–orbit coupling.", "The remaining notes are on the crystal's structure and ground state.", "r²SCAN binds trivalent Yb too weakly, by about 0.6 eV for each Yb atom beyond its usual error, and divalent YbCl₂ by 0.4, in our tests against measurement."], "caution": "The crystal's structure or ground state is in some doubt; see the notes after the results.", "structure": {"cell": {"a": 5.873, "b": 10.171, "c": 5.872, "beta": 109.48}, "sites": [["Ca", "2a", 0, 0, 0], ["Ca", "4g", 0, 0.3332, 0], ["Ca", "4h", 0, 0.1666, 0.5], ["Yb", "2d", 0, 0.5, 0.5], ["O", "4i", 0.2521, 0, 0.7483], ["O", "8j", 0.2483, 0.3346, 0.749]], "relaxed_in": "r²SCAN", "starting_structure": "a calculated one from the Open Quantum Materials Database"}, "values": {"mean_charges_e": {"Ca": 1.5, "Yb": 1.62, "O": -1.52}, "mean_basin_volumes_Å3": {"Ca": 11.7, "Yb": 14.2, "O": 15.5}}, "ground_state": {"method": "r²SCAN", "program": "our DFT code", "energy_above_hull_meV_per_atom": 6, "magnetic_order": "none"}, "notes_on_the_results": {"notes": ["The remaining notes are on the crystal's structure and ground state.", "r²SCAN puts ytterbium's filled 4f states too high, which often closes a gap. In that functional the crystal's electrons nearly fill whole bands, so the real one may well be a semiconductor.", "Spin–orbit coupling takes the ground state's density of states at the Fermi level from 0.23 to 0.00 per eV per atom."]}, "run_times": {"this_property": ["Our DFT code, r²SCAN single point with Bader charges (12 atoms, 576 k-points): 29 s on 16 vCPUs (Intel Xeon)."]}}